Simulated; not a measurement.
{"formula": "KAuSe5", "space_group": "Ibam", "property": "relaxed structure and formation energy", "method": {"name": "r²SCAN+rVV10", "program": "dft"}, "notes": ["The values with spin–orbit coupling rest on a further run, with no atom moved. All the others leave it out.", "The hull is built from a list of measured and predicted phases of these elements, in the same method. Most of those were relaxed by a learned potential and then loosely by DFT, which in a few left the potential's cell as it was.", "In our tests the cohesive energies of 22 transition metals missed by 0.4 eV per atom on average, and a compound carries its elements' errors in proportion.", "A label such as K1 counts that element's sites, in the structure's order.", "The formation energy is relative to bcc K, fcc Au and trigonal Se.", "Our list of phases has no other structure of this formula, so none was compared.", "The gap in r²SCAN+rVV10 is typically 20 to 30% too narrow, by our tests."], "values": {"formation_energy_eV_per_atom": -0.373, "energy_above_hull_meV_per_atom": 17, "cohesive_energy_eV_per_atom": 2.98, "band_gap_eV": 1.24, "gap_is_direct": true, "least_direct_gap_eV": 1.24, "density_g_per_cm3": 5.29, "volume_Å3_per_atom": 28.3, "magnetic_order": "none", "formation_energy_with_spin_orbit_eV_per_atom": -0.368, "band_gap_with_spin_orbit_eV": 1.22, "least_direct_gap_with_spin_orbit_eV": 1.22, "dimensions_of_bonding": 3, "is_polar": false, "nearest_neighbours_Å": {"Se–Se": 2.36, "Au–Se": 2.43, "K–Se": 3.29}, "neighbours": {"K1": "8 Se (4 at 3.29 and 4 at 3.52 Å)", "K2": "10 Se (4 at 3.39, 4 at 3.55 and 2 at 3.99 Å) [2 more Se at 4.11 Å]", "Au": "4 Se (2 at 2.43 and 2 at 3.27 Å, the nearest two 179° apart) and 1 Au at 2.94 Å [AuSe₄, with angles of 86, 94, 164 and 179°; 4 more Se at 3.73 to 3.80 Å]", "Se1": "2 Se at 2.36 Å (106° apart) and 1 K at 3.99 Å", "Se2": "1 Se at 2.37 Å, 1 Au at 2.43 Å (Se–Se–Au 102°) and 2 K at 3.29 and 3.39 Å", "Se3": "2 Se at 2.36 and 2.37 Å (105° apart), 1 Au at 3.27 Å and 2 K at 3.52 and 3.55 Å"}, "lowest_mixture_of_other_formulas": [{"formula": "KAuSe2", "space_group": "P4/mbm", "share_of_atoms": 0.571, "formation_energy_eV_per_atom": -0.683, "structure_is_from": "the Materials Project"}, {"formula": "Se", "share_of_atoms": 0.429}], "energy_above_that_mixture_meV_per_atom": 17}, "measured": ["Measured at an unlisted temperature: a = 8.625 Å, b = 11.293 Å and c = 16.425 Å (Park and Kanatzidis, Journal of Alloys and Compounds, 1997; COD 1510207). The relaxed volume is 0.9% smaller. In the measured cell, the relaxed fractional coordinates put every atom within 0.13 Å of its measured place.", "Measured: volume 28.57 Å³/atom (diffraction)."], "structure": {"cell": {"a": 8.509, "b": 11.302, "c": 16.48}, "sites": [["K", "4a", 0, 0, 0.25], ["K", "4d", 0.5, 0, 0], ["Au", "8g", 0, 0.3701, 0.25], ["Se", "8j", 0.0606, 0.1502, 0], ["Se", "16k", 0.2114, 0.3715, 0.1507], ["Se", "16k", 0.2262, 0.1693, 0.1138]], "relaxed_in": "r²SCAN+rVV10", "before_relaxation": {"source": "a measured one from the Crystallography Open Database", "space_group": "Ibam", "cell": {"a": 8.625, "b": 11.293, "c": 16.425}, "sites": [["K", "4a", 0, 0, 0.25], ["K", "4d", 0.5, 0, 0], ["Au", "8g", 0, 0.3694, 0.25], ["Se", "8j", 0.05, 0.1582, 0], ["Se", "16k", 0.2065, 0.3714, 0.1512], ["Se", "16k", 0.2163, 0.1701, 0.1125]]}}, "notes_on_the_results": {"notes": ["DFT reaches this structure both by itself and after a learned potential has taken the relaxation's first steps. No distortion of lower symmetry was looked for, except any that an order of spins or orbitals brings, so the crystal may be unstable against one.", "No moments survive from a start with parallel spins.", "The band gap is direct, at Γ."], "on_the_method": {"known_error": "On compounds with a large volume per atom in our tests, it missed measured formation enthalpies by 0.06 eV per atom and volumes by 1.7% on average. Its competing phases and elements may have used any of our builds. Put on one zero, their energies agreed within 0.13 meV per atom in nine of ten, but about one magnetic run in fifty ended in another state."}}, "run_times": {"relaxation_and_ground_state": ["The learned potential PET-MAD, first guess at the structure, which DFT may not use (28 atoms): 24 s on 4 vCPUs (Intel Xeon).", "r²SCAN+rVV10 single point, 3 runs (28 atoms): from 15 s (16 k-points, spin-polarised) to 17 s (72 k-points) on 16 vCPUs (AMD EPYC), summing to 48 s.", "r²SCAN+rVV10 single point (28 atoms, 16 k-points): 26 s on 4 vCPUs (AMD EPYC).", "r²SCAN+rVV10 relaxation, 2 runs (28 atoms, 16 k-points): 9 s (6 steps) and 26 s (9 steps) on 16 vCPUs (AMD EPYC).", "r²SCAN+rVV10 single point with band energies, 2 runs (28 atoms, 16 k-points): 14 s (bands at 8 k-points) and 34 s (bands at 37 k-points) on 16 vCPUs (AMD EPYC).", "r²SCAN+rVV10+SOC single point with band energies (28 atoms, 16 k-points, bands at 11 k-points): 46 s on 16 vCPUs (AMD EPYC).", "Together these used 51 vCPU-minutes."]}}